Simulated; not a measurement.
{"formula": "Pb3O5", "space_group": "Cmce", "property": "refractive index and optical absorption", "method": {"name": "r²SCAN by independent particles, moved to HSE06's gap, without excitons, local fields, phonons or spin–orbit coupling", "program": "dft", "known_error": "In our tests on 54 crystals with direct gaps over 1.2 eV, it missed the refractive index measured below the gap by 3% on average, while Abbe numbers were about a quarter too high, and absorption near the edge was often only half the measured."}, "notes": ["If p, d or f levels of Pb form a band edge, spin–orbit coupling mixes them, which can brighten a weak or forbidden transition, though not one that parity forbids, and can shrink the spread between polarisations.", "The onsets share the error of HSE06's gap. In our tests on 150 semiconductors to which it gave 1 to 4 eV, HSE06 missed the measured gap by 0.3 eV on average, and was up to about 1 eV too narrow in ionic ones.", "The remaining notes are on the crystal's structure and ground state.", "The gap in r²SCAN is typically 20 to 30% too narrow, by our tests."], "caution": "Some of these results are doubtful; see the notes after them.", "structure": {"cell": {"a": 7.918, "b": 22.61, "c": 10.901}, "sites": [["Pb", "4a", 0, 0, 0], ["Pb", "4b", 0.5, 0, 0], ["Pb", "8e", 0.25, 0.0806, 0.25], ["Pb", "8e", 0.25, 0.2626, 0.25], ["Pb", "8e", 0.25, 0.4202, 0.25], ["Pb", "8f", 0, 0.1651, 0.0007], ["Pb", "8f", 0, 0.1739, 0.5072], ["O", "8f", 0, 0.0756, 0.1054], ["O", "8f", 0, 0.0754, 0.8361], ["O", "8f", 0, 0.0883, 0.4254], ["O", "8f", 0, 0.2434, 0.6692], ["O", "16g", 0.2029, 0.2015, 0.3931], ["O", "16g", 0.2153, 0.0085, 0.6233], ["O", "16g", 0.2236, 0.1547, 0.6255]], "relaxed_in": "r²SCAN", "starting_structure": "a calculated one from the Materials Project"}, "values": {"refractive_index_at_long_wavelengths": 2.47, "electronic_permittivity": 6.08, "refractive_index_at_589_nm": 2.82, "refractive_index_at_589_nm_by_polarisation": {"along a": 2.86, "along b": 2.77, "along c": 2.84}, "birefringence_at_long_wavelengths": 0.011, "birefringence_at_589_nm": 0.092, "abbe_number": null, "onset_of_direct_absorption_at_1_per_μm_eV": 2.21, "onset_above_band_gap_eV": 0.27, "onset_of_direct_absorption_at_10_per_μm_eV": 2.48, "direct_absorption_at_589_nm_per_μm": 0.046, "efficiency_of_an_ideal_solar_cell_0.5_μm_thick_by_direct_absorption_percent": 15.9}, "ground_state": {"method": "r²SCAN", "program": "dft", "energy_above_hull_meV_per_atom": 53, "magnetic_order": "none"}, "notes_on_the_results": {"notes": ["Every transition is moved up by 0.64 eV, which makes the least direct gap 1.93 eV, as in HSE06. That is also its band gap.", "The transition across r²SCAN's least direct gap, at Γ, is forbidden or nearly so: its Kane energy 2|p|²/m is under 0.01 eV. The first transition at that point whose mean Kane energy is 1 eV or more lies 1.37 eV higher.", "Some polarisation reaches 1 per μm at 2.19 eV, and at 2.36 eV all of them do, a spread of 0.18 eV. By axis, it is first reached at 2.19 eV along a, 2.36 eV along b and 2.27 eV along c.", "Up to 9 eV, the mean ε₂, smoothed by 0.1 eV, has peaks of 4.4 at 3.4 eV, 4.4 at 4.1 eV, 7.0 at 6.5 eV and 6.0 at 7.2 eV.", "Light of 589 nm lies above the direct gap, so the index there is the real part of a complex one, which we haven't tested and which can change fast with the wavelength. The mean index rises by 0.3327 from 656 to 486 nm, for an Abbe number of 5.5, which doesn't count, since the crystal absorbs at or near those wavelengths.", "Sunlight (AM1.5G) offers 16.2 mA/cm² above the band gap of 1.93 eV, of which a film 500 nm thick on a mirror, with no reflection at its front, absorbs 10.7. With only the radiative loss of a perfect absorber with that gap, a film's efficiency would be 15.9%."]}, "run_times": {"this_property": ["HSE06 single point with band energies (64 atoms, 6 k-points, bands at 4 k-points): 47 s on 32 vCPUs (AMD EPYC).", "r²SCAN single point with independent-particle optics (64 atoms, 24 k-points, 12-point k-mesh for the optics, 490 bands, k·p interpolation between the k-points): 1.7 min on 16 vCPUs (AMD EPYC).", "r²SCAN single point with independent-particle optics (64 atoms, 24 k-points, 1 k-point for the optics, 83 empty bands): 78 s on 16 vCPUs (AMD EPYC).", "Together these used 73 vCPU-minutes."]}}